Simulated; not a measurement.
{"formula": "BaSrCuTe3", "space_group": "Cmcm", "property": "electric field gradients and quadrupole couplings", "method": {"name": "r²SCAN+rVV10", "program": "dft", "known_error": "In our tests on 74 crystals, 83 quadrupole couplings of various elements lay typically 10% from the measured ones, and within 25% four times in five, though small ones can be far off."}, "notes": ["The gradients are for atoms at rest. Vzz is the tensor's principal value of largest size. A coupling is the size of eQVzz/h, for the isotope's tabulated quadrupole moment Q (Stone, IAEA, INDC(NDS)-0833, 2021). A site's number counts its element's sites in the structure's order.", "Spin–orbit coupling is left out, which can move the gradients at and beside Te. In our tests it moved some heavy elements' by next to nothing, and Bi's in Bi₂Se₃ by over half."], "caution": "Some of these results are doubtful; see the notes after them.", "values": {"sites": {"Ba": {"Vzz_1e21_V_per_m2": -4.46, "asymmetry": 0.48, "isotope": "137Ba", "quadrupole_coupling_size_MHz": 25.5, "highest_NQR_line_MHz": 13.2}, "Sr": {"Vzz_1e21_V_per_m2": -1.83, "asymmetry": 0.82, "isotope": "87Sr", "quadrupole_coupling_size_MHz": 13.5, "highest_NQR_line_MHz": 2.12}, "Cu": {"Vzz_1e21_V_per_m2": 0.79, "asymmetry": 0.02, "Vzz_axis": "along a", "isotope": "63Cu", "quadrupole_coupling_size_MHz": 4.18, "highest_NQR_line_MHz": 2.09}, "Te1": {"Vzz_1e21_V_per_m2": -20.2, "asymmetry": 0.43}, "Te2": {"Vzz_1e21_V_per_m2": 30.4, "asymmetry": 0.1}}}, "structure": {"cell": {"a": 4.571, "b": 13.893, "c": 12.552}, "sites": [["Ba", "4c", 0, 0.2556, 0.25], ["Sr", "4a", 0, 0, 0], ["Cu", "4c", 0, 0.5443, 0.25], ["Te", "4c", 0, 0.95, 0.25], ["Te", "8f", 0, 0.3457, 0.5765]], "relaxed_in": "r²SCAN+rVV10", "starting_structure": "a calculated one from the Alexandria database"}, "ground_state": {"method": "r²SCAN+rVV10", "program": "dft", "energy_above_hull_meV_per_atom": 97, "magnetic_order": "none"}, "notes_on_the_results": {"notes": ["By Löwdin's projections, Cu's d orbitals hold 9.74 electrons, and dxy + dx²−y² − (dxz + dyz)/2 − dz² is +0.03, with z along the axis of Vzz. These counts move charge from anions to cations, so they compare only between sites with like neighbours, and to about 0.03 electron. A positive imbalance makes Vzz more positive, but uneven p orbitals, which aren't counted, often outweigh it.", "At Ba, Sr, Te1 and Te2, a coarser mesh of k-points may change the gradient by up to a quarter, or by 0.04 × 10²¹ V/m² where it is small.", "Where the asymmetry is near 1, Vzz's sign and axis say little."]}, "run_times": {"this_property": ["r²SCAN+rVV10 single point with electric field gradients, 2 runs (12 atoms): 22 s (216 k-points) and 33 s (576 k-points) on 16 vCPUs (Intel Xeon).", "r²SCAN+rVV10 single point (12 atoms, 216 k-points): 16 s on 16 vCPUs (AMD EPYC).", "Together these used 19 vCPU-minutes."]}}